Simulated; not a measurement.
{"formula": "NaNO2", "space_group": "Imm2", "property": "second-order optical susceptibility", "method": {"name": "r²SCAN perturbation theory to third order, for the electrons at low frequency with the ions held", "program": "The DFT code, with our own scripts for the figures over directions", "known_error": "In our tests on 17 crystals with gaps over 1.5 eV in r²SCAN, a main entry was typically 15% from the one measured with infrared light and at worst 3 times it, in NaNO₂, and small entries were far rougher."}, "notes": ["The response has local fields but no excitons, and keeps r²SCAN's own gap, which is about 2.9 eV on its k-mesh, though a mesh can miss the band edges.", "d is half of χ⁽²⁾, in Voigt's notation with x, y and z along a, b and c. Symmetry, and Kleinman's at low frequency, gives the entries that aren't listed, and all change sign in the inverted crystal.", "A powder's d is Kurtz and Perry's root mean square over orientations, which ignores phase matching. The largest d is a size, without its sign.", "Miller's ratio is the powder's d over the cube of the mean linear susceptibility.", "The remaining notes are on the crystal's structure and ground state.", "The gap in r²SCAN is typically 20 to 30% too narrow, by our tests."], "structure": {"cell": {"a": 3.489, "b": 5.388, "c": 5.515}, "sites": [["Na", "2a", 0, 0, 0], ["N", "2a", 0, 0, 0.464], ["O", "4d", 0, 0.196, 0.5876]], "relaxed_in": "r²SCAN", "starting_structure": "a measured one from the Crystallography Open Database"}, "values": {"powder_d_pm_per_V": 3.08, "largest_d_with_pump_and_harmonic_polarised_alike_pm_per_V": 5.13, "light_polarised_for_that_d": "at θ = 50° from z and φ = 90° from x", "d_pm_per_V": {"d32": 3.96, "d33": 2.44, "d31": 0.6}, "refractive_indices_for_light_polarised": {"along a": 1.348, "along b": 1.636, "along c": 1.439}, "miller_ratio_pm_per_V": 1.833}, "measured": ["Measured: refractive index 1.347 (single crystal, at 546 nm, least principal value).", "Measured: refractive index 1.4125 (single crystal, along c, minimum deviation).", "Measured: refractive index 1.3455 (single crystal, along a, minimum deviation)."], "ground_state": {"method": "r²SCAN", "program": "dft", "energy_above_hull_meV_per_atom": 29, "magnetic_order": "none"}, "run_times": {"this_property": ["r²SCAN DFPT Raman tensors and χ⁽²⁾ with their ground state (4 atoms, 5×5×5 k-mesh, further k-points of its own for the field's response): 10 s on 16 vCPUs (AMD EPYC)."]}}